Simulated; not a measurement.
{"series": "Crystals in R-3m with 2+3+6+6 Be and 2 X in the primitive cell: Hall coefficients", "what_changes": "the element X, and at times its site or the structure's type", "about": "These values are gathered from the members' own records, and the series may have further members that aren't given here. A pair of members is compared in the methods that have both. The methods disagree on it if two put it in opposite orders, each by more than any stated margin, and it's otherwise too close to tell if one is within that margin. Signs are counted likewise. A percentage is null where the mean size is within the margin. Agreement between methods doesn't show that they're right.", "quantities": [{"quantity": "the mean weak-field Hall coefficient at 295 K, for equal mean free paths, in 1e-10 m³/C", "methods_and_checks": ["Plane-wave PAW DFT, on perfect crystals at zero pressure, some of which may really be disordered, or stable only at another pressure or temperature. The main method is r²SCAN. Every method takes the main one's 0 K lattice. The transport is semiclassical, and the scattering isn't calculated: all states are assumed to have equal paths. The mean is a third of the Hall tensor's trace, and is negative for electrons. Our Hall coefficients missed their lab check, which was fixed beforehand for equal paths. In 15 nonmagnetic compounds at room temperature, two of them silicides and none an aluminide, the main method's differed from the measured ones by a median 59%, with one sign wrong, and 5 of 14 elements' signs were wrong too. For equal times the compounds' differed by 57%, with no sign wrong. With the phonons' own scattering they differed by 39%, with no sign wrong, in the 14 that gave a value. Most of the measurements are of films or were read off figures, and three doubtful ones were left out. Other studies of three of our worst misses, which we looked for only afterwards, differ from those used by up to tenfold and lie nearer to ours, so these figures may overstate our errors up to twofold."], "members": [{"member": "Ti2Be17 (R-3m)", "note": "In HSE06 the program warned of a possible lower state, with a gap or unpaired spins, though true metals can get that warning too. None was searched for.", "r²SCAN": 2.92, "PBEsol": 2.61, "LAK": 3.1, "HSE06": 3.27}, {"member": "Zr2Be17 (R-3m)", "note": "In HSE06 the program warned of a possible lower state, with a gap or unpaired spins, though true metals can get that warning too. None was searched for. In r²SCAN its bands' parts of the mean Hall coefficient for equal paths nearly cancel, so unequal scattering could change even its sign.", "r²SCAN": 1.05, "PBEsol": 0.693, "LAK": 1.33, "HSE06": 1.33, "r²SCAN with spin–orbit coupling": 1.08}, {"member": "Nb2Be17 (R-3m)", "note": "In HSE06 the program warned of a possible lower state, with a gap or unpaired spins, though true metals can get that warning too. None was searched for.", "r²SCAN": 2.97, "PBEsol": 3.03, "LAK": 3.0, "HSE06": 3.0, "r²SCAN with spin–orbit coupling": 2.97}, {"member": "Hf2Be17 (R-3m)", "note": "In r²SCAN its bands' parts of the mean Hall coefficient for equal paths nearly cancel, so unequal scattering could change even its sign.", "r²SCAN": 2.55, "PBEsol": 2.28, "LAK": 2.92, "HSE06": 2.78, "r²SCAN with spin–orbit coupling": 2.86}, {"member": "Ta2Be17 (R-3m)", "note": "In HSE06 the program warned of a possible lower state, with a gap or unpaired spins, though true metals can get that warning too. None was searched for.", "r²SCAN": 2.89, "PBEsol": 2.95, "LAK": 2.93, "HSE06": 2.94, "r²SCAN with spin–orbit coupling": 2.83}], "agreement": {"margin": 0.05, "all methods": {"on_each_member's_sign": {"agree": 5, "disagree": 0}, "on_each_pair's_order": {"agree": 7, "disagree": 2, "too_close_to_tell": 1}}, "PBEsol against r²SCAN": {"on_each_member's_sign": {"agree": 5, "disagree": 0}, "on_each_pair's_order": {"agree": 8, "disagree": 0, "too_close_to_tell": 2}, "mean_difference": -0.163, "mean_absolute_difference_as_percent_of_the_mean_size": 8.5, "mean_absolute_difference_in_changes_between_members_as_percent_of_their_mean_size": 28.6}, "LAK against r²SCAN": {"on_each_member's_sign": {"agree": 5, "disagree": 0}, "on_each_pair's_order": {"agree": 7, "disagree": 0, "too_close_to_tell": 3}, "mean_difference": 0.18, "mean_absolute_difference_as_percent_of_the_mean_size": 7.3, "mean_absolute_difference_in_changes_between_members_as_percent_of_their_mean_size": 21.9}, "HSE06 against r²SCAN": {"on_each_member's_sign": {"agree": 5, "disagree": 0}, "on_each_pair's_order": {"agree": 8, "disagree": 0, "too_close_to_tell": 2}, "mean_difference": 0.188, "mean_absolute_difference_as_percent_of_the_mean_size": 7.6, "mean_absolute_difference_in_changes_between_members_as_percent_of_their_mean_size": 20.7}, "r²SCAN with spin–orbit coupling against r²SCAN": {"on_each_member's_sign": {"agree": 4, "disagree": 0}, "on_each_pair's_order": {"agree": 5, "disagree": 0, "too_close_to_tell": 1}, "mean_difference": 0.07, "mean_absolute_difference_as_percent_of_the_mean_size": 4.2, "mean_absolute_difference_in_changes_between_members_as_percent_of_their_mean_size": 18.7}}}, {"quantity": "the mean weak-field Hall coefficient at 295 K, for equal relaxation times, in 1e-10 m³/C", "methods_and_checks": ["Plane-wave PAW DFT, on perfect crystals at zero pressure, some of which may really be disordered, or stable only at another pressure or temperature. The main method is r²SCAN. Every method takes the main one's 0 K lattice. The transport is semiclassical, and the scattering isn't calculated: all states are assumed to have equal times. The mean is a third of the Hall tensor's trace, and is negative for electrons. Our Hall coefficients missed their lab check, which was fixed beforehand for equal paths. In 15 nonmagnetic compounds at room temperature, two of them silicides and none an aluminide, the main method's differed from the measured ones by a median 59%, with one sign wrong, and 5 of 14 elements' signs were wrong too. For equal times the compounds' differed by 57%, with no sign wrong. With the phonons' own scattering they differed by 39%, with no sign wrong, in the 14 that gave a value. Most of the measurements are of films or were read off figures, and three doubtful ones were left out. Other studies of three of our worst misses, which we looked for only afterwards, differ from those used by up to tenfold and lie nearer to ours, so these figures may overstate our errors up to twofold."], "members": [{"member": "Ti2Be17 (R-3m)", "note": "In HSE06 the program warned of a possible lower state, with a gap or unpaired spins, though true metals can get that warning too. None was searched for.", "r²SCAN": 2.79, "PBEsol": 2.62, "LAK": 3.04, "HSE06": 3.26}, {"member": "Zr2Be17 (R-3m)", "note": "In HSE06 the program warned of a possible lower state, with a gap or unpaired spins, though true metals can get that warning too. None was searched for. In r²SCAN its bands' parts of the mean Hall coefficient for equal paths nearly cancel, so unequal scattering could change even its sign.", "r²SCAN": 1.64, "PBEsol": 1.46, "LAK": 1.95, "HSE06": 2.1, "r²SCAN with spin–orbit coupling": 1.61}, {"member": "Nb2Be17 (R-3m)", "note": "In HSE06 the program warned of a possible lower state, with a gap or unpaired spins, though true metals can get that warning too. None was searched for.", "r²SCAN": 3.57, "PBEsol": 3.67, "LAK": 3.62, "HSE06": 3.56, "r²SCAN with spin–orbit coupling": 3.5}, {"member": "Hf2Be17 (R-3m)", "note": "In r²SCAN its bands' parts of the mean Hall coefficient for equal paths nearly cancel, so unequal scattering could change even its sign.", "r²SCAN": 2.6, "PBEsol": 2.44, "LAK": 2.95, "HSE06": 3.0, "r²SCAN with spin–orbit coupling": 2.5}, {"member": "Ta2Be17 (R-3m)", "note": "In HSE06 the program warned of a possible lower state, with a gap or unpaired spins, though true metals can get that warning too. None was searched for.", "r²SCAN": 3.6, "PBEsol": 3.7, "LAK": 3.7, "HSE06": 3.63, "r²SCAN with spin–orbit coupling": 3.35}], "agreement": {"margin": 0.05, "all methods": {"on_each_member's_sign": {"agree": 5, "disagree": 0}, "on_each_pair's_order": {"agree": 9, "disagree": 1}}, "PBEsol against r²SCAN": {"on_each_member's_sign": {"agree": 5, "disagree": 0}, "on_each_pair's_order": {"agree": 9, "disagree": 0, "too_close_to_tell": 1}, "mean_difference": -0.062, "mean_absolute_difference_as_percent_of_the_mean_size": 5.0, "mean_absolute_difference_in_changes_between_members_as_percent_of_their_mean_size": 17.0}, "LAK against r²SCAN": {"on_each_member's_sign": {"agree": 5, "disagree": 0}, "on_each_pair's_order": {"agree": 9, "disagree": 0, "too_close_to_tell": 1}, "mean_difference": 0.212, "mean_absolute_difference_as_percent_of_the_mean_size": 7.5, "mean_absolute_difference_in_changes_between_members_as_percent_of_their_mean_size": 16.6}, "HSE06 against r²SCAN": {"on_each_member's_sign": {"agree": 5, "disagree": 0}, "on_each_pair's_order": {"agree": 9, "disagree": 0, "too_close_to_tell": 1}, "mean_difference": 0.27, "mean_absolute_difference_as_percent_of_the_mean_size": 9.6, "mean_absolute_difference_in_changes_between_members_as_percent_of_their_mean_size": 28.4}, "r²SCAN with spin–orbit coupling against r²SCAN": {"on_each_member's_sign": {"agree": 4, "disagree": 0}, "on_each_pair's_order": {"agree": 5, "disagree": 0, "too_close_to_tell": 1}, "mean_difference": -0.112, "mean_absolute_difference_as_percent_of_the_mean_size": 3.9, "mean_absolute_difference_in_changes_between_members_as_percent_of_their_mean_size": 10.1}}}, {"quantity": "the transverse magnetoresistance at 295 K, in 10 T and for a path of 10 nm, in %", "methods_and_checks": ["Plane-wave PAW DFT, on perfect crystals at zero pressure, some of which may really be disordered, or stable only at another pressure or temperature. The main method is r²SCAN. Every method takes the main one's 0 K lattice. The transport is semiclassical, and the scattering isn't calculated: all states are assumed to have equal paths. It's a mean over three axes at right angles, and has no lab check."], "members": [{"member": "Ti2Be17 (R-3m)", "note": "In HSE06 the program warned of a possible lower state, with a gap or unpaired spins, though true metals can get that warning too. None was searched for.", "r²SCAN": 2.9, "PBEsol": 2.9, "LAK": 2.9, "HSE06": 2.9}, {"member": "Zr2Be17 (R-3m)", "note": "In HSE06 the program warned of a possible lower state, with a gap or unpaired spins, though true metals can get that warning too. None was searched for.", "r²SCAN": 3.3, "PBEsol": 3.3, "LAK": 3.3, "HSE06": 3.3, "r²SCAN with spin–orbit coupling": 3.3}, {"member": "Nb2Be17 (R-3m)", "note": "In HSE06 the program warned of a possible lower state, with a gap or unpaired spins, though true metals can get that warning too. None was searched for.", "r²SCAN": 1.9, "PBEsol": 1.8, "LAK": 1.8, "HSE06": 1.8, "r²SCAN with spin–orbit coupling": 1.7}, {"member": "Hf2Be17 (R-3m)", "r²SCAN": 3.2, "PBEsol": 3.2, "LAK": 3.1, "HSE06": 3.1, "r²SCAN with spin–orbit coupling": 3.0}, {"member": "Ta2Be17 (R-3m)", "note": "In HSE06 the program warned of a possible lower state, with a gap or unpaired spins, though true metals can get that warning too. None was searched for.", "r²SCAN": 1.7, "PBEsol": 1.7, "LAK": 1.7, "HSE06": 1.7, "r²SCAN with spin–orbit coupling": 1.6}], "agreement": {"margin": 0.01, "all methods": {"on_each_member's_sign": {"agree": 5, "disagree": 0}, "on_each_pair's_order": {"agree": 10, "disagree": 0}}, "PBEsol against r²SCAN": {"on_each_member's_sign": {"agree": 5, "disagree": 0}, "on_each_pair's_order": {"agree": 10, "disagree": 0}, "mean_difference": -0.02, "mean_absolute_difference_as_percent_of_the_mean_size": 0.8, "mean_absolute_difference_in_changes_between_members_as_percent_of_their_mean_size": 4.4}, "LAK against r²SCAN": {"on_each_member's_sign": {"agree": 5, "disagree": 0}, "on_each_pair's_order": {"agree": 10, "disagree": 0}, "mean_difference": -0.04, "mean_absolute_difference_as_percent_of_the_mean_size": 1.5, "mean_absolute_difference_in_changes_between_members_as_percent_of_their_mean_size": 6.7}, "HSE06 against r²SCAN": {"on_each_member's_sign": {"agree": 5, "disagree": 0}, "on_each_pair's_order": {"agree": 10, "disagree": 0}, "mean_difference": -0.04, "mean_absolute_difference_as_percent_of_the_mean_size": 1.5, "mean_absolute_difference_in_changes_between_members_as_percent_of_their_mean_size": 6.7}, "r²SCAN with spin–orbit coupling against r²SCAN": {"on_each_member's_sign": {"agree": 4, "disagree": 0}, "on_each_pair's_order": {"agree": 6, "disagree": 0}, "mean_difference": -0.125, "mean_absolute_difference_as_percent_of_the_mean_size": 5.0, "mean_absolute_difference_in_changes_between_members_as_percent_of_their_mean_size": 11.5}}}]}